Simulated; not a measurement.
{"formula": "Ag2CdGeTe2Se2", "space_group": "C2", "property": "point defect", "of": {"defect": "Li on Cd's site"}, "method": {"name": "r²SCAN+rVV10 supercell at one k-point, searched from several starting structures in PBEsol, corrected for its size, and set against HSE06's band edges", "program": "VASP 6.6.1, with our DFT code for the band edges and the permittivity, and pydefect 0.10.1 for the correction", "known_error": "Twenty-four acceptors' levels were 0.26 eV from measured ones on average, and mostly too deep; formation energies were 0.5 eV off for Schottky and Frenkel pairs, nearly all in halides, and a like calculation of neutral oxygen vacancies was 0.8 eV off."}, "notes": ["Charges from +1 to −1 were calculated, in a supercell of 48 atoms whose images lie 11.5 Å apart. There, at one mean-value k-point, away from Γ, VASP relaxed eight defect structures with PBEsol, and then, with r²SCAN+rVV10, the best at each charge that the defect held. A relaxation stops, often at its first step in the second functional, once it is predicted to gain under 4 meV more in the first or 8 meV in the second, and that gain is counted. One that runs out of steps may have up to 50 meV left. The size correction (after Kumagai and Oba) uses a static permittivity of 11.1 to 12.1 by axis, from our DFT code's perturbation theory with r²SCAN. That functional gives this crystal a direct gap of only 0.35 eV, so the permittivity is a rough one, from a coarse k-mesh that avoids the points of high symmetry.", "Only the nearest neighbours are listed, so longer bonds may be left out.", "The remaining notes are on the crystal's structure and ground state.", "The ground state's two gaps alone don't show whether spin–orbit coupling has inverted the bands.", "r²SCAN+rVV10 puts Cu's and Ag's filled d levels too high, so such a compound's gap is typically 0.6 to 1.1 eV too narrow, and can close.", "With spin–orbit coupling a gap in r²SCAN+rVV10 is usually too narrow, unless the bands are inverted, so it needn't be nearer the real one than the gap without."], "caution": "Some of these results are doubtful; see the notes after them.", "structure": {"cell": {"a": 13.625, "b": 6.096, "c": 6.067, "beta": 115.02}, "sites": [["Ag", "4c", 0.2481, 0, 0.2837], ["Cd", "2a", 0, 0.5347, 0], ["Ge", "2b", 0, 0.0522, 0.5], ["Te", "4c", 0.1307, 0.7986, 0.8459], ["Se", "4c", 0.114, 0.2608, 0.3693]], "relaxed_in": "r²SCAN+rVV10", "starting_structure": "a calculated one from the Open Quantum Materials Database"}, "values": {"host_band_gap_eV": 0.8, "stable_charges": [0, -1], "transition_levels": [{"charges": "0/-1", "above_valence_band_eV": 0.05, "below_conduction_band_eV": 0.74, "kind": "shallow acceptor"}], "formation_energy_with_fermi_level_at_valence_band_top_eV": {"0": 0.78, "-1": 0.84}, "formation_energy_with_fermi_level_in_mid_gap_eV": 0.44, "growth_for_these_energies": {"favours_the_defect": "most", "chemical_potentials_from_elements_at_0_K_eV": {"Li": -2.1, "Cd": -1.09}, "in_equilibrium_with": ["the phases into which the crystal would decompose, in its place", "elemental Te", "solid GeTe from Alexandria", "solid Cd₂GeSe₄ (structure by analogy)", "solid GeSe₂ from the Materials Project", "solid Li₂CdGeSe₄ from OQMD"]}}, "ground_state": {"method": "r²SCAN+rVV10", "program": "our DFT code", "energy_above_hull_meV_per_atom": 34, "magnetic_order": "none"}, "notes_on_the_results": {"notes": ["Aligned by the mean electrostatic potential, HSE06's valence-band top lies 0.31 eV below r²SCAN+rVV10's, and its conduction-band bottom 0.18 eV above r²SCAN+rVV10's, whose gap is 0.31 eV with the supercell's settings. These values leave out spin–orbit coupling, which narrows the ground state's gap by 0.11 eV. Unless it is said below, a deep level stays put while those edges move, so its depth changes by that edge's shift.", "The level (0/−1) is shallow: no deeper state of its hole was found by a search that began in PBEsol, and a hydrogen-like model with a calculated band mass of 0.52 free-electron masses binds it by roughly 0.054 eV.", "At a charge of −1, it has 2 Se at 2.60 Å and 2 Te at 2.81 Å, where Cd had 2 Se at 2.70 Å and 2 Te at 2.84 Å.", "These energies put the crystal 34 meV per atom above its competing phases of other formulas, so it is taken as level with them, which narrows the chemical potentials' range or fixes them."]}, "run_times": {"this_property": ["Our DFT code, r²SCAN single point, 2 runs (8 atoms): 8 s (48 k-points) and 28 s (180 k-points) on 4 vCPUs (Intel Xeon 6975P-C).", "Our DFT code, r²SCAN single point with band energies, 2 runs (8 atoms, 96 k-points): 15 s (bands at 5 k-points) and 68 s (bands at 185 k-points) on 4 vCPUs (Intel Xeon 6975P-C).", "Our DFT code, HSE06 single point with band energies (8 atoms, 75 k-points, bands at 2 k-points): 2.5 min on 16 vCPUs (AMD EPYC).", "Our DFT code, HSE06 single point (8 atoms, 75 k-points): 2.0 min on 16 vCPUs (AMD EPYC).", "Our DFT code, r²SCAN single point with band energies (8 atoms, 75 k-points, bands at 4 k-points): 16 s on 4 vCPUs (AMD EPYC).", "Our DFT code, r²SCAN DFPT permittivity and Born charges with their ground state (8 atoms, 32 k-points): 2.2 min on 16 vCPUs (AMD EPYC).", "Our DFT code, r²SCAN DFPT Γ-point phonons with their ground state (8 atoms, 32 k-points): 26 s on 16 vCPUs (AMD EPYC).", "pydefect, finite-size charge corrections, 7 runs: 2 to 3 s each on 4 vCPUs (AMD EPYC), summing to 16 s.", "Its runs, timed or not, include those on the perfect crystal, and any on an element, but not those behind its hull of competing phases."]}}